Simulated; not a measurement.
{"formula": "Ta3VS6", "space_group": "P6_322", "property": "Bader charges", "method": {"name": "r²SCAN, with Bader's analysis of the density", "program": "our DFT code", "known_error": "In our tests on over 100 crystals, our DFT code's and VASP's mean charges of an element differed by 0.01 e in the median, and by about 0.3 e at most, in perchlorates, where our DFT code's match a calculation with all the electrons."}, "notes": ["A Bader charge is not an oxidation state: in a salt it's usually smaller, and in an alloy it also counts how the atoms share the space.", "Our own script averages the atoms' charges, and gives any maximum of the density on a bond between two like atoms of a non-metal or metalloid to those atoms.", "Electrons between the atoms, as in an electride, count as an atom's unless the density has a maximum there.", "The values leave out spin–orbit coupling.", "The remaining notes are on the crystal's structure and ground state.", "r²SCAN can give a metal moments that are too large, or that the real one lacks, and can choose the wrong order."], "caution": "The crystal's structure or ground state is in some doubt; see the notes after the results.", "structure": {"cell": {"a": 5.766, "c": 12.261}, "sites": [["Ta", "2a", 0, 0, 0], ["Ta", "4f", "1/3", "2/3", 0.502], ["V", "2c", "1/3", "2/3", 0.25], ["S", "12i", 0.0019, 0.3335, 0.1275]], "relaxed_in": "r²SCAN", "starting_structure": "a calculated one from the Materials Project"}, "values": {"mean_charges_e": {"Ta": 1.65, "V": 1.43, "S": -1.06}, "mean_basin_volumes_Å3": {"Ta": 13.2, "V": 10.0, "S": 21.1}}, "ground_state": {"method": "r²SCAN", "program": "our DFT code", "energy_above_hull_meV_per_atom": 0, "magnetic_order": "antiferromagnetic"}, "notes_on_the_results": {"notes": ["The remaining notes are on the crystal's structure and ground state.", "The ground state's bands, in r²SCAN, touch or overlap only slightly, and that functional can close a real gap.", "Spin–orbit coupling takes the ground state's density of states at the Fermi level from 0.06 to 0.10 per eV per atom."]}, "run_times": {"this_property": ["Our DFT code, r²SCAN single point with Bader charges (40 atoms, 200 k-points, spin-polarised): 4.8 min on 16 vCPUs (AMD EPYC)."]}}